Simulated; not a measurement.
{"formula": "La3AgO6", "space_group": "P2/m", "property": "point defect", "of": {"defect": "O vacancy", "site": ["O", "2l", 0.5, 0.2538, 0.5]}, "method": {"name": "HSE06 supercell at one k-point, with the atoms held where r²SCAN left them after a search in PBEsol, and corrected for its size", "program": "VASP 6.6.1, with our DFT code for the band gap and the permittivities, and pydefect 0.10.1 for the correction", "known_error": "Seven anion vacancies' levels were 0.5 eV from measured ones on average."}, "notes": ["The remaining notes are on the crystal's structure and ground state.", "In our tests on oxides and fluorides of Cu or Ag that is beyond divalent, the gap in r²SCAN was typically 45 to 65% narrower than HSE06's, which may itself be too wide."], "caution": "Some of these results are doubtful; see the notes after them.", "structure": {"cell": {"a": 3.979, "b": 5.754, "c": 6.978, "beta": 104.16}, "sites": [["Ag", "1a", 0, 0, 0], ["La", "1c", 0, 0, 0.5], ["La", "2n", 0.3854, 0.5, 0.2258], ["O", "2l", 0.5, 0.2538, 0.5], ["O", "4o", 0.1375, 0.2487, 0.8332]], "relaxed_in": "r²SCAN", "starting_structure": "a calculated one, made by putting other elements into a structure from the Materials Project or the Crystallography Open Database and relaxing it with the learned potential PET-OMat"}, "values": {"host_band_gap_eV": 2.47, "stable_charges": [2, 1, 0], "further_charges_may_be_stable": true, "transition_levels": [{"charges": "+2/+1", "above_valence_band_eV": 1.77, "below_conduction_band_eV": 0.69}, {"charges": "+1/0", "above_valence_band_eV": null, "below_conduction_band_eV": null}]}, "ground_state": {"method": "r²SCAN", "program": "our DFT code", "energy_above_hull_meV_per_atom": 0, "magnetic_order": "none"}, "notes_on_the_results": {"notes": ["Charges from +2 to 0 were calculated, in a supercell of 60 atoms whose images lie 10.5 Å apart. There, at one mean-value k-point, away from Γ, VASP relaxed eight defect structures with PBEsol, and then, with r²SCAN, the best at each charge that the defect held. A relaxation stops, often at its first step in the second functional, once it is predicted to gain under 4 meV more in the first or 8 meV in the second, and that gain is counted. One that runs out of steps may have up to 50 meV left. The size correction (after Kumagai and Oba) uses a static permittivity of 15 to 22 by axis. Of three sites it is on the one that is lowest at a charge of +2, by 0.89 and 0.89 eV in PBEsol. Its other charges were started only there, and on another site its levels may differ.", "VASP then ran HSE06 on three of the defect's structures and on the perfect cell, with the atoms held. Those are the states that were stable in r²SCAN or might become so, and the hybrid hasn't tested any other charge. The valence-band top is the perfect cell's highest level, moved by r²SCAN's step from its k-point to the true top, and the gap of 2.5 eV is HSE06's by our DFT code.", "As the Fermi level rises through the gap, the defect's charge goes from +2 to +1, then 0. (+2/+1) lies 1.77 eV above the valence-band top and 0.69 eV below the conduction-band bottom. (+1/0) isn't settled: at a charge of 0, a further electron may well be held like the one before it, but this method can't show by how much. It isn't known whether the defect can turn negative.", "Counting from the valence-band top, the study from r²SCAN's energies, in the same gap, has (+2/+1) at 1.62 eV; (+1/0) not settled. That study's energy at a charge of +1 isn't plain r²SCAN's, whose self-interaction tends to spread a carrier. The trapped electron's energy is taken from its orbital, as calculated in the same structure without that carrier. Not all of that study's levels are settled.", "At a charge of +2, its 4 nearest La (at first 2.33 to 2.47 Å away) move about 0.2 Å outwards, and its nearest O (at first 2.83 Å away) moves about 0.25 Å inwards. At a charge of +1, with one unpaired electron and 44% of the atoms' spin on one Ag, its 4 nearest La (at first 2.33 to 2.47 Å away) move about 0.2 Å outwards, and its nearest O (at first 2.83 Å away) moves about 0.25 Å inwards.", "With self-interaction taken out, the study in r²SCAN traps an electron 0.84 eV from the conduction-band bottom, at a charge of +1. Methods can differ by half an eV or more on such a carrier, even on one structure.", "HSE06 often makes so wide a gap too narrow, by a few tenths of an eV or, in the widest, by over 2 eV, so levels may lie further from one edge or both than is given, and one just inside the true gap may be missed.", "The remaining notes are on the crystal's structure and ground state.", "The crystal's relaxation began in space group P-1 with 10 atoms in the primitive cell, and ended within 0.03 Å of the higher symmetry of space group P2/m."]}, "run_times": {"this_property": ["Our DFT code, r²SCAN single point (10 atoms, 60 k-points): 18 s on 4 vCPUs (Intel Xeon).", "Our DFT code, r²SCAN single point (10 atoms, 256 k-points): 6 s on 16 vCPUs (AMD EPYC).", "Our DFT code, HSE06 single point with band energies (10 atoms, 108 k-points, bands at 4 k-points): 3.4 min on 16 vCPUs (Intel Xeon).", "Our DFT code, r²SCAN single point with band energies (10 atoms, 128 k-points, bands at 4 k-points): 22 s on 4 vCPUs (Intel Xeon).", "Our DFT code, r²SCAN DFPT Γ-point phonons, permittivity and Born charges with their ground state (10 atoms, 90 k-points, further k-points of its own for the field's response): 38 s on 16 vCPUs (AMD EPYC).", "pydefect, finite-size charge corrections, 14 runs: 2 to 4 s each on 4 vCPUs, summing to 35 s.", "Its runs, timed or not, include those on the perfect crystal, and the semilocal search for the defect's structures."]}}